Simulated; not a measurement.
{"film": "organosilicate glass (SiCOH) with two methyl groups to three Si", "gas": "O₂", "method": "Plane-wave PAW DFT in VASP 6.6.1, at Γ, in fixed periodic cells with one neutral molecule or atom of the gas. The learned potential PET-MAD-S 1.6, with D3, proposed the sites and paths, and chose the optimiser's steps. It knows no spin, so it was shown N₂ in place of O₂. The search can therefore miss places where O₂ takes an electron from the film or reacts with it. Any structure here was then relaxed on r²SCAN+rVV10's own forces, with a cutoff of 400 eV and VASP's standard PAW datasets for most non-metals. Those settings also gave the vibrations, and leave multiple bonds such as N₂'s about 1% too long. Energies are single points at those structures, with more accurate datasets and a cutoff of 600 eV, in r²SCAN+rVV10, rev-vdW-DF2, PBE0-D3(BJ) and r²SCAN. The last lacks long-range dispersion, and any of them may prefer another site or path than the first's. O₂ is held in its triplet. Energies have no zero-point or thermal term, unless they say so.", "cells": "The film is modelled by 5 periodic cells, with no surface, which were chosen from 12 for a low energy and a wide gap. Each was built from chosen groups, with no dangling bond, by Wooten, Winer and Weaire's bond switching on our own rough springs, at a chosen 1.45 g/cm³, so its chemistry is assumed, and a deposited film has more defects. The learned potential PET-MAD-S 1.6 then relaxed each, with or without a brief anneal, and kept whichever of 50 or more local disturbances lowered it, and r²SCAN+rVV10 relaxed it to zero stress. This case tried 5 of them, with their atoms relaxed again in VASP.", "check_against_measurements": "This case has no verdict of its own. r²SCAN+rVV10's medians, with zero-point energy, were compared with measurements by marks that were set beforehand. For He, Ne, H₂, O₂, Ar and N₂ in plain, melt-quenched amorphous SiO₂ they're 0.07 eV from silica glass's heats of solution on average, and five bind too strongly. That passes the mark of 0.1 eV, but is 64% of their mean size, so it shows little more than that they're small. SiO₂ of ordinary density that was built by bond switching does the same.", "known_errors": "These are in r²SCAN+rVV10, with percentages of the values' mean size. A case's cells scatter by 0.12 eV (33%) on average, as a standard deviation, so a median of five is itself rough. In cells of 22 films, nearly all of light elements, eight k-points, relaxing at the final settings, or single points in a second code (our DFT code) each moved the value by at most 0.006 eV (under 2%) on average, as did eight copies of the cell with one molecule, in the learned potential. A harder search from another seed found a site more than 0.05 eV lower in 1 of 30 cells, by 0.38 eV (57% of that one).", "film_alone": {"atoms_in_a_cell": {"Si": 27, "C": 18, "O": 45, "H": 54}, "density_g_per_cm3": 1.61, "median_gap_at_Γ_eV": {"r²SCAN+rVV10": 6.12, "rev-vdW-DF2": 5.34, "PBE0-D3(BJ)": 7.88, "r²SCAN": 6.26}}, "definitions": "A cell's energy of solution is that of moving one molecule or atom from the vacuum to the lowest site found in that cell, and is negative where it binds. The gas has to stay whole, with no new covalent bond, though it may bind to a metal's ion, and H₂O, NH₃, HF and H₂ to any cation. The potential relaxed it from dozens of starts in each cell, and r²SCAN+rVV10 from the lowest few of those. A real film also has rare sites that cells so small lack, which could hold the first of a gas more tightly. The gas's vibrations are harmonic, with the film held. One whose force constant is negative or under 0.05 eV/Å² is listed as soft, and is raised to that wherever it's used. The film's strain energy is that of its atoms as they stand, with the gas taken away, minus the relaxed film's. Two of the film's atoms count as bonded up to 0.33 Å beyond their covalent radii's sum, but not a metal to a metal, Si or Ge, nor two cations that only share an edge. A bond is listed as broken or made only if their distance also changes by more than 0.5 Å.", "cells_with_a_value": 5, "free_gas_in_r²SCAN+rVV10": {"bonds_Å": [1.224], "wavenumbers_per_cm": [1640]}, "median_energy_of_solution_eV": {"r²SCAN+rVV10": -0.28, "rev-vdW-DF2": -0.23, "PBE0-D3(BJ)": -0.18, "r²SCAN": -0.07}, "methods_with_dispersion_agree": {"on_the_sign": true, "spread_eV": 0.1, "as_a_percent_of_r²SCAN+rVV10's": 36}, "r²SCAN+rVV10's_median_with_the_gas's_zero-point_energy_eV": -0.25, "by_cell": {"cell 1": {"energy_above_the_free_gas_eV": {"r²SCAN+rVV10": -0.22, "rev-vdW-DF2": -0.17, "PBE0-D3(BJ)": -0.14, "r²SCAN": -0.04}, "r²SCAN+rVV10": {"zero-point_energy_above_the_free_gas's_eV": 0.02, "gas's_wavenumbers_per_cm": [40, 60, 80, 90, 90, 1630], "gas's_bonds_Å": [1.225], "nearest_contacts_Å": "O···H 2.61, O···H 2.65, O···H 2.65, O···H 2.72, O···H 2.78, O···H 2.79", "gas's_Bader_charge": -0.03, "gas's_share_of_its_free_spin": 0.99, "from_its_centre_to_the_untouched_film's_nearest_atom_Å": 2.62, "film's_largest_move_Å": "H 0.39", "film's_strain_energy_eV": 0.01, "film's_bonds_changed": "none", "gas's_atoms_from_its_centre_Å": "O -0.01 -0.18 0.58; O 0.01 0.18 -0.58", "film's_atoms_within_4_Å_of_that_centre": "H -2.40 -0.74 -1.03; H 1.46 -1.80 -1.57; H 1.99 -1.93 1.17; H 1.09 0.79 2.79; O 0.63 3.03 0.53; H -2.29 0.10 2.15; H -0.44 2.57 -1.95; H -2.25 -2.36 -0.32; C -2.92 -1.50 -0.45; O 3.32 0.33 -0.16; H -3.15 -1.07 0.53; H -2.12 2.30 -1.48; C 2.51 -1.76 -1.87; C -1.31 3.04 -1.50; O 2.39 1.03 -2.54; Si 3.25 -0.09 -1.73; Si -0.86 3.60 0.20; H 0.43 -0.88 -3.58; O -1.85 2.99 1.34; C 1.12 1.84 3.12; Si 1.66 2.98 1.77; H 1.15 -2.82 2.47; C 2.12 -2.65 1.98"}}, "cell 2": {"energy_above_the_free_gas_eV": {"r²SCAN+rVV10": -0.29, "rev-vdW-DF2": -0.25, "PBE0-D3(BJ)": -0.22, "r²SCAN": -0.1}, "r²SCAN+rVV10": {"zero-point_energy_above_the_free_gas's_eV": 0.02, "gas's_wavenumbers_per_cm": [40, 50, 60, 80, 80, 1640], "gas's_bonds_Å": [1.224], "nearest_contacts_Å": "O···H 2.70, O···H 2.86, O···H 2.88, O···O 3.17, O···O 3.20, O···O 3.21", "gas's_Bader_charge": -0.01, "gas's_share_of_its_free_spin": 0.99, "from_its_centre_to_the_untouched_film's_nearest_atom_Å": 3.13, "film's_largest_move_Å": "H 0.19", "film's_strain_energy_eV": 0.0, "film's_bonds_changed": "none", "gas's_atoms_from_its_centre_Å": "O -0.21 -0.57 0.04; O 0.21 0.57 -0.04", "film's_atoms_within_4_Å_of_that_centre": "O -0.08 -0.07 3.21; H 0.92 2.88 1.16; O -2.74 1.73 0.41; O 2.89 -1.27 0.88; H -0.60 -2.51 -2.03; H -2.19 -1.97 -1.51; O -0.74 0.22 -3.23; O 1.63 1.29 -2.78; O -1.31 2.12 2.61; O 1.14 -2.29 2.61; C -1.62 -2.31 -2.38; O 3.46 0.02 -1.35; Si 2.23 -2.62 1.48; O 1.52 -3.45 0.28; H 1.60 -1.85 -2.94; Si 0.21 1.49 -3.52"}}, "cell 3": {"energy_above_the_free_gas_eV": {"r²SCAN+rVV10": -0.28, "rev-vdW-DF2": -0.23, "PBE0-D3(BJ)": -0.18, "r²SCAN": -0.07}, "r²SCAN+rVV10": {"zero-point_energy_above_the_free_gas's_eV": 0.02, "gas's_wavenumbers_per_cm": [40, 60, 80, 90, 100, 1630], "gas's_bonds_Å": [1.225], "nearest_contacts_Å": "O···H 2.61, O···H 2.66, O···H 2.83, O···H 3.02, O···O 3.08, O···O 3.09", "gas's_Bader_charge": -0.03, "gas's_share_of_its_free_spin": 0.99, "from_its_centre_to_the_untouched_film's_nearest_atom_Å": 2.67, "film's_largest_move_Å": "H 0.10", "film's_strain_energy_eV": 0.01, "film's_bonds_changed": "none", "gas's_atoms_from_its_centre_Å": "O 0.35 0.49 0.09; O -0.35 -0.49 -0.09", "film's_atoms_within_4_Å_of_that_centre": "H -2.61 0.75 -0.48; H 0.16 -1.72 -2.40; H -0.29 -1.76 2.45; O -0.82 1.23 -2.67; H -1.62 -0.60 2.65; O 3.07 -0.82 0.70; O 1.78 -2.76 -0.67; O -1.35 2.98 1.07; C -1.31 -1.64 2.85; C -3.24 1.64 -0.50; C -0.04 -1.41 -3.42; Si -1.31 -0.09 -3.49; Si 3.18 -2.00 -0.42; O 2.23 3.03 -0.45; O 1.15 3.05 1.95; H -1.97 -2.31 2.30; O 2.80 1.19 -2.30; Si -2.26 3.16 -0.27; Si -0.55 2.82 -2.78"}}, "cell 4": {"energy_above_the_free_gas_eV": {"r²SCAN+rVV10": -0.22, "rev-vdW-DF2": -0.13, "PBE0-D3(BJ)": -0.12, "r²SCAN": -0.02}, "r²SCAN+rVV10": {"zero-point_energy_above_the_free_gas's_eV": 0.03, "gas's_wavenumbers_per_cm": [50, 70, 90, 110, 130, 1640], "gas's_bonds_Å": [1.223], "nearest_contacts_Å": "O···H 2.52, O···H 2.77, O···H 2.78, O···O 2.96, O···O 2.96, O···H 2.97", "gas's_Bader_charge": -0.02, "gas's_share_of_its_free_spin": 0.99, "from_its_centre_to_the_untouched_film's_nearest_atom_Å": 2.36, "film's_largest_move_Å": "H 2.32", "film's_strain_energy_eV": 0.06, "film's_bonds_changed": "none", "gas's_atoms_from_its_centre_Å": "O -0.51 0.27 0.20; O 0.51 -0.27 -0.20", "film's_atoms_within_4_Å_of_that_centre": "O 1.57 1.67 1.86; H 2.55 -1.06 1.05; O -1.41 -2.52 0.84; O -0.31 -0.13 -3.05; O -1.69 -1.96 -1.72; H -3.22 0.13 -0.40; H 2.72 0.14 -1.81; H -2.62 1.20 -1.67; O -1.75 2.94 0.54; O 0.10 3.23 -1.33; Si 3.07 1.33 1.30; O 1.12 -3.34 0.93; C -3.39 1.09 -0.89; Si -2.21 -2.89 -0.53; C 3.43 -0.46 1.31; Si -1.13 -1.53 -3.18; O 3.19 1.92 -0.21; Si 1.11 0.43 -3.63; C 2.59 -0.29 -2.81; Si -0.33 -3.46 1.63; Si -0.57 3.88 -0.01; H 2.53 -1.37 -2.69"}}, "cell 5": {"energy_above_the_free_gas_eV": {"r²SCAN+rVV10": -0.29, "rev-vdW-DF2": -0.24, "PBE0-D3(BJ)": -0.2, "r²SCAN": -0.09}, "r²SCAN+rVV10": {"zero-point_energy_above_the_free_gas's_eV": 0.02, "gas's_wavenumbers_per_cm": [40, 50, 60, 80, 80, 1630], "gas's_bonds_Å": [1.225], "nearest_contacts_Å": "O···H 2.61, O···H 2.69, O···H 2.73, O···H 2.77, O···H 2.95, O···H 3.03", "gas's_Bader_charge": -0.02, "gas's_share_of_its_free_spin": 0.99, "from_its_centre_to_the_untouched_film's_nearest_atom_Å": 2.82, "film's_largest_move_Å": "H 0.15", "film's_strain_energy_eV": 0.0, "film's_bonds_changed": "none", "gas's_atoms_from_its_centre_Å": "O 0.14 0.20 0.56; O -0.14 -0.20 -0.56", "film's_atoms_within_4_Å_of_that_centre": "H -2.15 1.57 -1.08; H 1.35 -2.34 -1.26; H 1.30 2.72 0.61; H -0.43 3.10 0.53; H -1.41 -1.46 -2.46; O -1.66 -1.97 1.95; O -3.11 0.02 1.16; H 0.09 2.88 -1.67; H -0.11 1.66 -2.94; O 2.69 -1.50 1.47; O 2.73 1.44 -1.50; O 0.65 -3.11 1.65; C 0.53 3.42 0.94; O 1.93 0.56 2.99; C 0.41 2.59 -2.67; Si 2.12 -2.93 1.00; O 3.49 0.97 0.97; C 2.02 -3.08 -0.83; C -3.08 2.06 -0.79; Si 3.17 -0.10 2.15; H 0.48 3.33 2.03; Si -3.14 -1.36 2.00"}}}, "run_times": ["r²SCAN+rVV10 relaxation and vibrations of the free gas, in VASP (2 atoms): 442 s on 16 vCPUs (AMD EPYC).", "single points in r²SCAN+rVV10, then rev-vdW-DF2, then r²SCAN, then PBE0-D3(BJ), in VASP, 16 runs (2 to 146 atoms): 340 to 3,331 s each on 16 vCPUs (AMD EPYC, Intel Xeon).", "r²SCAN+rVV10 relaxation of the film alone, in VASP, 11 runs (144 atoms): 234 to 1,160 s each on 16 vCPUs (AMD EPYC, Intel Xeon).", "the search for sites and paths with the learned potential PET-MAD-S 1.6, 5 runs (146 atoms): 5,269 to 7,400 s each on 16 vCPUs (AMD EPYC).", "r²SCAN+rVV10 relaxation of the gas at a site, in VASP, 20 runs (146 atoms): 342 to 1,387 s each on 16 vCPUs (AMD EPYC, Intel Xeon).", "r²SCAN+rVV10 search for the saddle at a top, in VASP, 31 runs (146 atoms): 736 to 4,523 s each on 16 vCPUs (AMD EPYC, Intel Xeon).", "r²SCAN+rVV10 relaxations from both sides of the highest top, in VASP, 5 runs (146 atoms): 1,435 to 4,221 s each on 16 vCPUs (AMD EPYC, Intel Xeon).", "single points in r²SCAN+rVV10, in VASP, 10 runs (144 atoms): 330 to 476 s each on 16 vCPUs (AMD EPYC, Intel Xeon).", "r²SCAN+rVV10 vibrations of the gas in the held film, in VASP, 10 runs (146 atoms): 926 to 3,493 s each on 16 vCPUs (AMD EPYC, Intel Xeon)."]}